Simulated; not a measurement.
{"formula": "Eu2RhH7", "space_group": "C2/c", "property": "Mössbauer parameters", "of": {"nucleus": "151Eu"}, "method": {"name": "r²SCAN", "program": "dft", "known_error": "In our tests its isomer shifts missed 26 measured ones by 1.3 mm/s on average, of a range of 14."}, "notes": ["The parameters are for atoms at rest. Velocities are for the γ ray of 21.54 keV. The coupling is eQVzz, for the ground level's tabulated quadrupole moment Q of +903 mb (Stone, IAEA, INDC(NDS)-0833, 2021). A site's number counts its element's sites in the structure's order.", "The isomer shift is against EuF₃, from the density at the nucleus by a straight line that is fitted to the measured shifts of 26 sites. It spreads the shifts of Eu(II) about half as widely again as they are measured. For Eu(III) it has held only in oxides and a fluoride. Beside Cl and Br, r²SCAN left that ion partly divalent, and its shift 4 mm/s too low. We haven't compared this nucleus's calculated couplings with measured ones.", "Spin–orbit coupling is left out, which can move the gradients at and beside Eu. In our tests it moved some heavy elements' by next to nothing, and Bi's in Bi₂Se₃ by over half.", "The gradients are those of the magnetic state, whose order, uneven filling of the orbitals or slight distortion can give a site a gradient or an asymmetry that the structure's symmetry forbids.", "In a metal, Eu that is really trivalent or of intermediate valence can come out too nearly divalent, with a shift that is several mm/s too low.", "Where the asymmetry is near 1, the signs and Vzz's axis say little.", "The remaining notes are on the crystal's structure and ground state.", "r²SCAN can make the volume of a compound of divalent Eu 5% too small.", "r²SCAN can choose the wrong magnetic order in a metal."], "caution": "The crystal's structure or ground state is in some doubt; see the notes after the results.", "structure": {"cell": {"a": 13.265, "b": 9.396, "c": 7.865, "beta": 114.11}, "sites": [["Eu", "8f", 0.0958, 0.17, 0.0269], ["Eu", "8f", 0.1406, 0.4294, 0.473], ["Rh", "8f", 0.1698, 0.1469, 0.6958], ["H", "8f", 0.0536, 0.4014, 0.128], ["H", "8f", 0.077, 0.0414, 0.7195], ["H", "8f", 0.0968, 0.1517, 0.4655], ["H", "8f", 0.0995, 0.2895, 0.7227], ["H", "8f", 0.2344, 0.2511, 0.329], ["H", "8f", 0.2391, 0.0046, 0.681], ["H", "8f", 0.2469, 0.1428, 0.923]], "relaxed_in": "r²SCAN", "starting_structure": "a guess, made by putting other elements into another crystal's structure, and relaxing or resizing it with learned potentials"}, "values": {"sites": {"Eu1": {"isomer_shift_mm_per_s": -11.0, "quadrupole_coupling_mm_per_s": 8.93, "Vzz_1e21_V_per_m2": 7.11, "asymmetry": 0.92, "Vzz_axis": "towards a neighbouring H"}, "Eu2": {"isomer_shift_mm_per_s": -10.6, "quadrupole_coupling_mm_per_s": 9.84, "Vzz_1e21_V_per_m2": 7.83, "asymmetry": 0.82, "Vzz_axis": "at 82° to its shortest bond (to H)"}}, "mean_isomer_shift_mm_per_s": -10.8}, "ground_state": {"method": "r²SCAN", "program": "dft", "energy_above_hull_meV_per_atom": 0, "magnetic_order": "ferromagnetic"}, "notes_on_the_results": {"notes": ["No hyperfine field is given, since in our tests at Eu and Gd its contact part was 3 to 8 times the whole measured field.", "The remaining notes are on the crystal's structure and ground state.", "r²SCAN puts europium's filled 4f states too high, which often closes a gap, and then makes its magnetic order unreliable. In that functional the crystal's electrons nearly fill whole bands, so the real one may well be a semiconductor."]}, "run_times": {"this_property": ["r²SCAN single point with electric field gradients, 2 runs (40 atoms, spin-polarised): 2.2 min (147 k-points) and 4.2 min (252 k-points) on 16 vCPUs (Intel Xeon)."]}}